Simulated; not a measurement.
{"formula": "Y3PdSn3Ge2", "space_group": "P-62m", "property": "Bader charges", "method": {"name": "r²SCAN, with Bader's analysis of the density", "program": "our DFT code", "known_error": "In our tests on over 100 crystals, our DFT code's and VASP's mean charges of an element differed by 0.01 e in the median, and by about 0.3 e at most, in perchlorates, where our DFT code's match a calculation with all the electrons."}, "notes": ["A Bader charge is not an oxidation state: in a salt it's usually smaller, and in an alloy it also counts how the atoms share the space.", "Our own script averages the atoms' charges, and gives any maximum of the density on a bond between two like atoms of a non-metal or metalloid to those atoms.", "Electrons between the atoms, as in an electride, count as an atom's unless the density has a maximum there.", "The values leave out spin–orbit coupling."], "structure": {"cell": {"a": 7.527, "c": 4.215}, "sites": [["Y", "3f", 0.4026, 0, 0], ["Pd", "1a", 0, 0, 0], ["Sn", "3g", 0.7525, 0, 0.5], ["Ge", "2d", "1/3", "2/3", 0.5]], "relaxed_in": "r²SCAN", "starting_structure": "a calculated one from the Alexandria database"}, "values": {"mean_charges_e": {"Y": 1.62, "Pd": -1.0, "Sn": -0.36, "Ge": -1.39}, "mean_basin_volumes_Å3": {"Y": 17.0, "Pd": 21.1, "Sn": 26.3, "Ge": 28.0}}, "ground_state": {"method": "r²SCAN", "program": "our DFT code", "energy_above_hull_meV_per_atom": 92, "magnetic_order": "none"}, "run_times": {"this_property": ["Our DFT code, r²SCAN single point with Bader charges (9 atoms, 588 k-points): 45 s on 4 vCPUs (AMD EPYC)."]}}